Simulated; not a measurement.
{"material": "amorphous Al₆₀Hf₄₀ oxide", "family": "amorphous high-κ oxides", "design": {"base": "Hf", "second": "Al", "second_percent": 60, "third": null, "third_percent": 0, "fourth": null, "fourth_percent": 0, "nitrogen": 0}, "nominal_atomic_percent": {"Al": 22.22, "Hf": 14.81, "O": 62.96}, "method": "One cell of this glass, which learned potentials quenched from the melt and DFT then relaxed. One cell's values scatter about the glass's. Springs kept the hot anions from pairing. So fast a quench leaves more disorder than a real glass has, and the composition may really crystallise or unmix. VASP then calculated the cells in r²SCAN+rVV10 at one k-point, without spin. A cell counts as relaxed if no force is over 0.15 eV/Å. A learned potential proposes how the ions follow a strain or a field, and directions in which it slides are pinned. That can leave one cell's modulus a fifth too high. The moduli are Voigt's averages, an upper bound. Neighbours are counted within 1.32 times the cation's usual distance to its three nearest anions, and their means are over the cations. The mean bond length averages each kind of bond's median. The formation energy is from the elements' crystals and molecules, whose runs had their own cutoff and k-meshes, with no correction. The electrons' responses are plain r²SCAN's. The spectrum is of independent electrons on a finer mesh, with the empty bands raised by HSE06's shift. Tauc's line is fitted where α is 30,000 to 200,000 per cm, and no gap is given where it ends well below the cells' lowest transitions. The index is at 633 nm, from ε∞ in a finite field, with that spectrum's dispersion.", "check_against_measurements": {"summary": "Against measurements on dense films and bulk glasses of oxides and oxynitrides, this method's mean error, and its root-mean-square error in a change, were: density 1% low and 5% (45 cases); Young's modulus 18% low and 21% (29 cases); index 1% high and 3% (34 cases); dielectric constant κ 3% low and 37% (76 cases); Tauc gap 13% low and 23% (31 cases, and 1 with no value). Over amorphous materials of all sorts, they were 1% high and 2% for 50 bond lengths, and 1% high and 13% for 53 coordination numbers. No formation energy or thermal conductivity was compared.", "properties": {"density": {"bar": "met", "least_change_taken_as_resolved": "12%"}, "Young's modulus": {"bar": "missed, with an error in a change of 21% (23% among films), against a bar of 11% and 64% for predicting no change", "least_change_taken_as_resolved": "26%"}, "refractive index": {"bar": "missed, with an error in a change of 4.1% among films, against a bar of 3.5% and 19% for predicting no change", "least_change_taken_as_resolved": "7%"}, "dielectric constant κ": {"bar": "missed, with an error in a change of 37% (45% among films), against a bar of 15% and 90% for predicting no change", "least_change_taken_as_resolved": "57%"}, "Tauc gap": {"bar": "missed, with an error in a change of 23%, against a bar of 9% and 39% for predicting no change", "least_change_taken_as_resolved": "26%"}, "mean bond length": {"bar": "missed, with an error in a change of 2.7% among films, against a bar of 2% and 22% for predicting no change", "least_change_taken_as_resolved": "4%"}, "mean coordination number": {"bar": "missed, with an error in a change of 13% (15% among films), against a bar of 10% and 69% for predicting no change", "least_change_taken_as_resolved": "17%"}}}, "atoms_in_the_cell": {"Al": 22, "Hf": 15, "O": 63}, "density_g_per_cm3": 6.119, "youngs_modulus_gpa": 151.201, "mean_coordination": 5.243, "mean_bond_length_angstrom": 1.955, "formation_energy_ev_per_atom": -3.447, "static_dielectric_constant": 12.54, "refractive_index": 1.864, "tauc_gap_ev": 5.805, "bulk_modulus_gpa": 126.383, "shear_modulus_gpa": 58.127, "electronic_dielectric_constant": 3.399, "hse06_gap_between_levels_at_gamma_ev": 5.463, "failures": [], "structure_from_the_learned_potential": {"cubic_cell_side_angstrom": 10.527, "positions_angstrom": {"Al": [[1.305, 8.315, 6.394], [5.279, 10.076, 10.154], [0.075, 5.246, 10.086], [5.828, 6.705, 9.259], [6.983, 9.736, 3.259], [5.495, 8.285, 6.614], [6.953, 8.045, 0.807], [9.142, 2.38, 9.977], [4.278, 8.595, 2.329], [4.437, 0.302, 4.879], [7.068, 4.097, 8.028], [2.386, 9.156, 0.393], [4.293, 4.249, 0.247], [4.149, 3.054, 6.855], [2.09, 1.876, 0.653], [6.993, 5.115, 1.607], [8.995, 4.676, 5.664], [3.516, 0.023, 7.753], [9.735, 8.075, 10.132], [6.187, 1.779, 8.953], [5.005, 6.063, 3.952], [7.282, 7.059, 4.405]], "Hf": [[9.436, 0.036, 1.152], [0.729, 10.147, 8.706], [7.018, 1.904, 5.393], [1.284, 1.478, 5.954], [1.911, 10.16, 3.314], [8.851, 7.048, 7.434], [6.211, 1.983, 2.089], [1.461, 4.943, 5.773], [8.397, 10.267, 7.445], [3.148, 3.505, 3.317], [2.81, 6.656, 8.535], [10.212, 3.815, 2.38], [1.692, 3.231, 8.618], [2.226, 6.389, 1.97], [9.783, 9.591, 4.571]], "O": [[1.507, 2.851, 2.049], [1.766, 5.397, 3.714], [2.787, 0.882, 4.69], [0.5, 5.44, 1.261], [0.285, 0.823, 4.375], [10.228, 0.585, 7.191], [10.281, 3.626, 9.575], [2.122, 3.173, 5.001], [4.415, 4.555, 4.471], [2.7, 9.913, 9.259], [2.958, 1.8, 7.448], [1.594, 5.188, 9.192], [4.171, 9.414, 0.773], [3.209, 2.934, 10.22], [7.606, 3.006, 9.337], [6.109, 8.623, 2.236], [9.106, 0.611, 9.611], [7.133, 5.864, 8.226], [3.378, 4.761, 1.648], [6.678, 6.379, 0.418], [8.31, 0.279, 5.421], [6.054, 0.413, 4.092], [7.738, 0.332, 2.169], [5.471, 3.262, 8.069], [3.013, 4.403, 7.227], [2.224, 6.753, 6.364], [2.513, 7.318, 10.475], [2.257, 8.437, 2.125], [4.108, 6.908, 2.751], [3.916, 9.617, 3.652], [9.555, 2.092, 1.214], [1.187, 8.794, 4.665], [7.798, 3.621, 6.435], [6.216, 8.573, 9.829], [0.458, 9.236, 0.058], [1.156, 1.491, 9.649], [7.21, 2.785, 3.625], [4.478, 5.564, 9.622], [6.162, 1.066, 0.162], [8.077, 8.542, 3.946], [9.568, 6.485, 9.473], [9.269, 8.816, 8.619], [6.666, 5.915, 3.19], [5.64, 7.324, 5.09], [10.169, 5.547, 6.731], [5.87, 3.808, 1.096], [4.33, 2.068, 2.558], [5.017, 2.004, 5.693], [4.556, 9.787, 6.379], [8.597, 8.577, 0.825], [10.36, 9.679, 2.636], [4.951, 0.457, 8.702], [1.233, 8.042, 8.206], [4.708, 7.424, 7.946], [0.628, 3.175, 6.932], [8.606, 4.561, 1.565], [1.912, 10.077, 6.885], [7.102, 1.183, 7.51], [9.896, 8.4, 6.246], [9.947, 4.111, 4.339], [2.076, 0.302, 1.369], [7.243, 8.52, 7.006], [8.143, 6.208, 5.59]]}}, "structure_relaxed_by_dft": {"cubic_cell_side_angstrom": 10.511, "positions_angstrom": {"Al": [[1.307, 8.302, 6.379], [5.26, 10.064, 10.137], [0.064, 5.229, 10.074], [5.813, 6.699, 9.248], [6.983, 9.722, 3.253], [5.492, 8.282, 6.603], [6.938, 8.04, 0.803], [9.104, 2.38, 9.971], [4.271, 8.574, 2.334], [4.432, 0.309, 4.864], [7.037, 4.103, 8.013], [2.385, 9.128, 0.389], [4.299, 4.232, 0.247], [4.127, 3.074, 6.815], [2.09, 1.866, 0.642], [6.986, 5.11, 1.606], [8.975, 4.668, 5.671], [3.511, 0.028, 7.734], [9.724, 8.057, 10.119], [6.162, 1.788, 8.936], [4.995, 6.048, 3.965], [7.275, 7.048, 4.399]], "Hf": [[9.444, 0.032, 1.144], [0.73, 10.116, 8.682], [7.006, 1.897, 5.394], [1.283, 1.482, 5.942], [1.907, 10.146, 3.304], [8.843, 7.043, 7.43], [6.233, 1.976, 2.09], [1.435, 4.939, 5.741], [8.381, 10.261, 7.444], [3.149, 3.48, 3.316], [2.803, 6.624, 8.501], [10.203, 3.813, 2.386], [1.681, 3.227, 8.602], [2.237, 6.374, 1.946], [9.77, 9.577, 4.57]], "O": [[1.507, 2.834, 2.051], [1.753, 5.372, 3.691], [2.786, 0.899, 4.663], [0.509, 5.415, 1.26], [0.285, 0.831, 4.356], [10.223, 0.572, 7.163], [10.264, 3.607, 9.567], [2.132, 3.174, 5.016], [4.398, 4.543, 4.494], [2.705, 9.875, 9.236], [2.948, 1.805, 7.425], [1.583, 5.177, 9.185], [4.162, 9.392, 0.777], [3.207, 2.925, 10.208], [7.579, 3.01, 9.318], [6.101, 8.617, 2.233], [9.081, 0.616, 9.589], [7.115, 5.866, 8.215], [3.392, 4.735, 1.656], [6.662, 6.372, 0.42], [8.298, 0.284, 5.417], [6.053, 0.412, 4.089], [7.743, 0.333, 2.167], [5.442, 3.268, 8.046], [2.99, 4.414, 7.222], [2.217, 6.74, 6.347], [2.501, 7.293, 10.46], [2.258, 8.417, 2.124], [4.105, 6.885, 2.752], [3.905, 9.601, 3.651], [9.534, 2.095, 1.217], [1.191, 8.786, 4.657], [7.773, 3.619, 6.429], [6.195, 8.56, 9.807], [0.463, 9.215, 0.057], [1.156, 1.474, 9.628], [7.227, 2.782, 3.623], [4.468, 5.554, 9.61], [6.155, 1.068, 0.161], [8.071, 8.53, 3.945], [9.545, 6.47, 9.462], [9.264, 8.807, 8.61], [6.653, 5.9, 3.192], [5.634, 7.315, 5.088], [10.15, 5.543, 6.737], [5.876, 3.797, 1.096], [4.346, 2.058, 2.561], [4.999, 2.002, 5.674], [4.552, 9.783, 6.367], [8.58, 8.577, 0.815], [10.35, 9.653, 2.637], [4.931, 0.471, 8.692], [1.228, 8.021, 8.189], [4.699, 7.413, 7.928], [0.608, 3.171, 6.923], [8.6, 4.556, 1.563], [1.917, 10.063, 6.865], [7.075, 1.188, 7.495], [9.892, 8.388, 6.241], [9.955, 4.125, 4.356], [2.057, 0.292, 1.35], [7.233, 8.518, 6.996], [8.135, 6.206, 5.59]]}}, "run_times": ["melt and quench on the learned potential PET-MAD-S 1.6, 6 runs (97 to 100 atoms): 4,999 to 7,017 s each on 4 vCPUs (AMD EPYC).", "r²SCAN+rVV10 relaxation in VASP, 6 runs (97 to 100 atoms): 227 to 526 s each on 16 vCPUs (AMD EPYC, Intel Xeon).", "r²SCAN response to a field in VASP, 4 runs (97 to 100 atoms): 585 to 1,465 s each on 16 vCPUs (AMD EPYC, Intel Xeon).", "r²SCAN+rVV10 force constants in VASP, 4 runs (97 to 100 atoms): 423 to 806 s each on 16 vCPUs (AMD EPYC, Intel Xeon).", "r²SCAN+rVV10 elastic constants in VASP, 6 runs (97 to 100 atoms): 696 to 1,284 s each on 16 vCPUs (AMD EPYC, Intel Xeon).", "HSE06 levels in VASP, 4 runs (97 to 100 atoms): 119 to 216 s each on 16 vCPUs (AMD EPYC, Intel Xeon).", "r²SCAN optical spectrum in VASP, 4 runs (97 to 100 atoms): 352 to 1,046 s each on 16 vCPUs (AMD EPYC, Intel Xeon)."]}